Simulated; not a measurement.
{"formula": "Cs2Ru(NO)Cl5·2H2O", "space_group": "P2_1/c", "property": "barrier to an ion's migration", "of": {"ion": "Cs", "charge": 1, "mechanism": "vacancy", "path": "the easiest"}, "method": {"name": "HSE06 in a supercell, on paths from nudged elastic bands in the learned potential PET-MAD", "program": "The DFT code, with UPET 0.3.1 and ASE 3.30 for the paths", "known_error": "In our tests on 21 barriers of charged defects in insulators, nearly all of them vacancies, HSE06 missed the measured one by 0.16 eV on average and was too low in 17, where r²SCAN missed by 0.13 eV."}, "notes": ["The barrier is the least energy, above the lowest form of one isolated vacancy, at which the hops that were found join into an endless path. The energy to make the vacancy, its binding to other defects, and zero-point motion are left out.", "The supercell has 128 atoms and repeats every 13.8 Å, with the crystal's lattice held. The vacancy is made by removing Cs⁺, against a uniform background charge, so no polaron goes with it. The lattice is r²SCAN's, and HSE06's own could give another barrier. The potential has no notion of charge, so its own energies may be those of another charge.", "The potential's own figures come from structures that the learned potential PET-MAD relaxed and DFT didn't. The potential was trained on r²SCAN, and has no notion of charge.", "HSE06 samples the supercell's whole zone with one special k-point.", "An element's sites are numbered in the order in which the structure lists them.", "The search follows a limited number of forms and hops, and can miss a lower path.", "Fixed settings of the search for hops, unless a run says otherwise: BFGS relaxes the defect's forms to 0.015 eV/Å or for 150 steps, whichever comes first. Each hop is first relaxed halfway along, in up to 5 of the roomiest ways past the atoms in between. Only hops that may bear on a barrier, and a few more, get a band, by one of those ways. Another way gets one only if its middle lies below that band's top, so a lower way can be missed. A band starts with 5 to 9 images between its ends, and has springs of 1 eV/Å² and the improved tangent. FIRE moves it to 0.3 eV/Å or for 25 steps, and then, with its top image climbing and looser limits for the others, to 0.04 eV/Å or for 80 steps. A band that passes a resting place is split there. A top image that hasn't settled is then moved on its own, by BFGS. A hop is given up if its ends relax to other places, if over 0.12 eV/Å is left on its top image, or if an atom jumps over 2.2 Å between images. In a larger cell BFGS relaxes each form and saddle to 0.01 eV/Å or for 110 steps, with a saddle kept from moving along its unstable mode, or along its band if none is found. It counts as lost there if its fastest atom's distance to one of its 4 nearest neighbours changes by over 0.3 Å. Any band still running 120 minutes into the search is stopped, and so is any relaxation at 180 minutes.", "Fixed settings of the denser bands in PET-MAD: up to 12 hops that still have no saddle, and may decide the easiest path or the barrier that was asked for, get such bands from two starts, and keep the lower. Those have 7 to 35 images between their ends, whatever number the run has set, and springs of 5 eV/Å². FIRE moves them whole for up to 250 steps, and only then do their top images climb, by BFGS. They are given up 220 minutes into the search, and in this potential the search's other two limits on time are 180 minutes longer than usual.", "Fixed settings of DFT's correction of a hop: it takes up to 10 quasi-Newton steps, which start from the potential's force constants and move no atom over 0.2 Å. They end once the next is predicted to change the energy by under 0.02 eV, or 0.06 after the last that is allowed, and that change is added. A saddle whose first forces reach 0.15 eV/Å (rms) is also tested by a step off it, if any step is left. HSE06 takes its own such steps after the semilocal functional's, from that one's geometry and force constants wherever it has settled the cell.", "The remaining notes are on the crystal's structure and ground state.", "The gap in r²SCAN is typically 20 to 30% too narrow, by our tests."], "caution": "Some of these results are doubtful; see the notes after them.", "structure": {"cell": {"a": 11.91, "b": 7.057, "c": 16.197, "beta": 103.85}, "sites": [["Cs", "4e", 0.047, 0.0374, 0.3404], ["Cs", "4e", 0.3402, 0.6523, 0.4168], ["Ru", "4e", 0.2931, 0.1587, 0.5971], ["O", "4e", 0.1415, 0.1935, 0.0436], ["O", "4e", 0.2304, 0.656, 0.7478], ["O", "4e", 0.4929, 0.5614, 0.1698], ["N", "4e", 0.4134, 0.0286, 0.6409], ["H", "4e", 0.0898, 0.1429, 0.078], ["H", "4e", 0.1271, 0.1158, 0.9911], ["H", "4e", 0.2195, 0.7734, 0.1951], ["H", "4e", 0.2561, 0.533, 0.733], ["Cl", "4e", 0.0516, 0.5318, 0.3816], ["Cl", "4e", 0.1794, 0.6214, 0.0594], ["Cl", "4e", 0.2335, 0.1801, 0.7269], ["Cl", "4e", 0.3313, 0.1617, 0.4593], ["Cl", "4e", 0.3888, 0.0439, 0.1253]], "relaxed_in": "r²SCAN", "starting_structure": "a measured one from the Crystallography Open Database"}, "values": {"barrier_eV": 0.43, "path_crosses_the_crystal": "along b", "hops_calculated_in_DFT": [{"between": "Cs1 and Cs1", "length_Å": 4.55, "saddle_above_the_lowest_form_eV": 0.43}], "energy_above_the_lowest_form_eV": {"Cs2": 0.0, "Cs1": 0.03}, "neighbours_of_the_moving_ion": {"at_the_limiting_saddle": "1 O at 3.05 Å and 3 Cl at 3.19 to 3.45 Å", "nearest_other_atom_there": "H at 3.13 Å", "nearest_O_there_had_they_not_moved": "2.35 Å", "nearest_O_when_it_is_on_its_lattice_site": "2 at 3.23 to 3.73 Å"}, "by_the_learned_potential_alone": {"barrier_without_size_correction_eV": 0.51, "energies_along_the_limiting_hop_without_size_correction_eV": [0.08, 0.15, 0.38, 0.51, 0.5, 0.42, 0.3, 0.16, 0.09], "limiting_hop_bows_by_Å": 0.5}}, "ground_state": {"method": "r²SCAN", "program": "dft", "energy_above_hull_meV_per_atom": 15, "magnetic_order": "none"}, "notes_on_the_results": {"notes": ["As the potential relaxes it in this supercell, without DFT, the vacancy is lowest at Cs2 (1 atom of H has moved 1.3 Å). It is 0.08 eV higher at Cs1.", "The barrier isn't corrected for the strain between the defect and its periodic copies, which is often worth 0.1 eV. The potential's correction, from a cell of 256 atoms (14.1 Å), wasn't applied, since not every form and saddle could be followed into that cell.", "For comparison, r²SCAN by the DFT code puts the limiting saddle 0.51 eV above the same form of the vacancy, in the same supercell, where HSE06 has 0.43.", "On the vacancy as r²SCAN had relaxed it, HSE06 found forces of 0.45 eV/Å (rms), and took 2 steps, which moved atoms by up to 0.10 Å. On the saddle as r²SCAN had relaxed it, HSE06 found forces of 0.46 eV/Å (rms), and took 2 steps, which moved atoms by up to 0.15 Å.", "Of 11 candidate hops, the potential has a finished band for 6. With no correction for the cell's size, it has the limiting hop's top at 0.51 eV. The lowest hops that this calculation left to the potential are one from Cs2 to Cs1, of 4.36 Å, with its top at 0.54 eV; one from Cs2 to Cs2, of 4.63 Å along ⟨221⟩, at 0.78 eV; one from Cs2 to Cs1, of 5.48 Å, at 0.95 eV. Those with no finished band include one from Cs2 to Cs1, of 7.73 Å, whose roughly relaxed middle lies at 1.60 eV.", "HSE06's barrier was sought only for the easiest path. In the semilocal functional, the easiest path takes 0.51 eV, and joining hops into one network in all three directions takes 0.93 eV, by a calculation that rests partly on structures which only the potential relaxed.", "In the supercell the potential has 0.51 eV for the saddle that limits its own easiest path, and on the same structures, with no atom moved, a second potential, PET-OMat, has 0.42 eV."]}, "run_times": {"this_property": ["HSE06 single point (64 atoms, 2 k-points): 35 s on 16 vCPUs (Intel Xeon).", "HSE06 single point, 10 runs (127 atoms, 1 k-point, charged cell): 1.9 to 4.9 min each on 32 vCPUs (Intel Xeon), summing to 29 min.", "r²SCAN single point (64 atoms, 2 k-points): 33 s on 4 vCPUs (Intel Xeon).", "r²SCAN single point, 13 runs (127 atoms, 1 k-point, charged cell): 14 to 64 s each on 16 vCPUs, summing to 6.0 min.", "The learned potential PET-MAD, relaxations and nudged elastic bands for a vacancy's hops, then single points of the smaller cell in PET-OMat (127 atoms, at least 6 paths, minima and saddles relaxed again with 255 atoms): 38 min on 16 vCPUs (AMD EPYC).", "The learned potential PET-MAD, finite-difference Hessian to precondition DFT's steps, 3 runs (127 atoms): 1.9 to 2.1 min each on 4 vCPUs (Intel Xeon), summing to 6.0 min.", "Together these used 28 vCPU-hours."]}}